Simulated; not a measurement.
{"formula": "Rh2Te2BrCl", "space_group": "Cm", "property": "spin–orbit splittings at the band edges", "method": {"name": "r²SCAN with spin–orbit coupling", "program": "dft", "known_error": "In our tests on 11 semiconductors with no atom heavier than tellurium, r²SCAN's split-off energies were typically 5% under the measured ones (in Carrier and Wei, arXiv:cond-mat/0403409), while its gaps are usually too narrow, and its spin splittings have had only one test against measurement (Sakano et al., arXiv:1205.3005)."}, "notes": ["The bands, and so the gap, were made self-consistent with spin–orbit coupling, with no atom moved.", "Coordinates of k are in the reciprocal axes of the conventional cell."], "caution": "Some of these results are doubtful; see the notes after them.", "structure": {"cell": {"a": 13.213, "b": 3.697, "c": 6.727, "beta": 117.88}, "sites": [["Rh", "2a", 0, 0, 0], ["Rh", "2a", 0.5026, 0, 0.4986], ["Te", "2a", 0.1142, 0, 0.7788], ["Te", "2a", 0.3867, 0, 0.7195], ["Br", "2a", 0.6283, 0, 0.2906], ["Cl", "2a", 0.8872, 0, 0.2185]], "relaxed_in": "r²SCAN+rVV10", "starting_structure": "a calculated one from the Open Quantum Materials Database"}, "values": {"r²SCAN_gap_without_the_coupling_eV": 0.82, "r²SCAN_gap_with_the_coupling_eV": 0.78, "valence_top_at": "near k = (1, 0.04, −0.5)", "conduction_bottom_at": "near k = (0.39, 0.27, 0.32)", "valence_spin_splitting_meV": 41, "valence_spin_splitting_coefficient_α_eV_Å": 0.32, "conduction_spin_splitting_meV": 7}, "ground_state": {"method": "r²SCAN+rVV10", "program": "dft", "energy_above_hull_meV_per_atom": 3, "magnetic_order": "none"}, "notes_on_the_results": {"notes": ["r²SCAN's gap with the coupling, 0.78 eV, is well under HSE06's with spin–orbit coupling, 1.45, which can make the spin splittings many times too large.", "Without the coupling, neither edge is a threefold level that lies clear of the other bands, so no split-off energy is given.", "Spins at the valence edge: the band's two branches lie 41 meV apart. The edge lies 0.071 Å⁻¹ from the zone-boundary point k = (1, 0, −0.5), where time reversal makes them meet, and 13 meV higher than the band there. Near that point they part by 2αk, with a linear coefficient α of 0.32 eV Å along [0 1 0] and next to nothing across it. The spins keep mostly to one axis, roughly along [1 0 −2]. Their component along it makes up 99% of their squared length, with each direction of k weighted by its splitting squared. Rashba's pattern makes up 52% of the spins' squared length, with the same weights.", "Spins at the conduction edge: the band's two branches lie 7.4 meV apart. The edge is a valley away from the k-points at which time reversal makes them meet, so it has no linear coefficient. Of such points the band comes nearest to the edge at the zone-boundary point k = (1, 0, −0.5), 38 meV higher, near which its branches part by 2αk, with α of 0.06 eV Å along [1 0 2], under 0.05 along [0 1 0], and next to nothing at right angles to both.", "The remaining notes are on the crystal's structure and ground state.", "In our tests on compounds of Rh, Ir, Pd, Pt or Au with oxygen or a halogen, so narrow a gap in r²SCAN+rVV10 was typically 45 to 65% narrower than HSE06's, which may itself be too wide."]}, "run_times": {"this_property": ["r²SCAN single point, 2 runs (6 atoms): 10 s (288 k-points) and 12 s (72 k-points) on 4 vCPUs.", "r²SCAN single point with band energies (6 atoms, 200 k-points, bands at 243 k-points): 17 s on 16 vCPUs (Intel Xeon).", "r²SCAN single point with band energies, 2 runs (6 atoms, 200 k-points): 11 s (bands at 50 k-points) and 23 s (bands at 15 k-points) on 4 vCPUs.", "r²SCAN+SOC single point with band energies (6 atoms, 108 k-points, with a search for the band edges over many further k-points): 41 s on 16 vCPUs (Intel Xeon).", "Together these used 19 vCPU-minutes."]}}